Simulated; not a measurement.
{"formula": "HfO2", "space_group": "P4_2/mnm", "property": "refractive index and optical absorption", "method": {"name": "r²SCAN by independent particles, moved to HSE06's gap, without excitons, local fields, phonons or spin–orbit coupling", "program": "our DFT code", "known_error": "In our tests on 54 crystals with direct gaps over 1.2 eV, it missed the refractive index measured below the gap by 3% on average, while Abbe numbers were about a quarter too high, and absorption near the edge was often only half the measured."}, "notes": ["The remaining notes are on the crystal's structure and ground state.", "The gap in r²SCAN is typically 20 to 30% too narrow, by our tests."], "values": {"refractive_index_at_long_wavelengths": 2.02, "electronic_permittivity": 4.07, "refractive_index_at_589_nm": 2.05, "refractive_index_at_589_nm_by_polarisation": {"across c": 2.01, "along c": 2.12}, "birefringence_at_long_wavelengths": 0.104, "birefringence_at_589_nm": 0.109, "abbe_number": 44, "onset_of_direct_absorption_at_1_per_μm_eV": 6.25, "onset_above_band_gap_eV": 0.61, "onset_of_direct_absorption_at_10_per_μm_eV": 6.7, "direct_absorption_at_589_nm_per_μm": 0, "efficiency_of_an_ideal_solar_cell_0.5_μm_thick_by_direct_absorption_percent": 0.0}, "measured": ["Measured on HfO2 (phase not stated): electronic permittivity 4 (refractive index squared).", "Measured on HfO2 (phase not stated): electronic permittivity 4 (from refractive index squared).", "Measured on HfO2 (phase not stated): refractive index 2.08 (at 480 nm).", "Measured on HfO2 (phase not stated): refractive index 1.95 (infrared).", "Measured on HfO2 (phase not stated): refractive index 2.08 (at 600 nm, 298 K)."], "structure": {"cell": {"a": 4.838, "c": 3.22}, "sites": [["Hf", "2a", 0, 0, 0], ["O", "4f", 0.3051, 0.3051, 0]], "relaxed_in": "r²SCAN", "starting_structure": "a calculated one from the Materials Project"}, "ground_state": {"method": "r²SCAN", "program": "our DFT code", "energy_above_hull_meV_per_atom": 41, "magnetic_order": "none"}, "repeats": [{"of": "an absorption spectrum", "report": ["Optical spectrum by independent particles, in VASP with r²SCAN, on the structure that r²SCAN relaxed in our DFT code, without excitons, local fields, phonons or spin–orbit coupling. It takes from our DFT code what the highest bands add to ε₁. VASP's own direct gap at our DFT code's k-point is 4.50 eV, against 4.53 in our DFT code. VASP's spectrum is moved to the first run's gaps in HSE06, which weren't repeated here.", "It gives: Kane energy of the transition across the least direct gap, 0.00 eV; photon energy at which absorption reaches 1 per μm, 6.31 eV; height of the onset of absorption above the band gap, 0.68 eV; absorption coefficient at 589 nm, 0.00 per μm; spread of the onset of absorption between polarisations, 0.21 eV; refractive index at 589 nm, 2.03; birefringence at 589 nm, 0.109; electronic permittivity by independent particles, 3.99; Abbe number, 44.1; long-wave birefringence by independent particles, 0.105; limiting solar efficiency of a film 500 nm thick, 0.0%."]}], "notes_on_the_results": {"notes": ["Every transition is moved up by 1.10 eV, which makes the least direct gap 5.63 eV, as in HSE06. That is also its band gap.", "The transition across r²SCAN's least direct gap, at Γ, is forbidden or nearly so: its Kane energy 2|p|²/m is under 0.01 eV. The first transition at that point whose mean Kane energy is 1 eV or more lies 0.82 eV higher.", "Direct absorption that is under 1 per μm, but can still matter in a thick piece, begins at the least direct gap of 5.63 eV.", "Some polarisation reaches 1 per μm at 6.16 eV, and at 6.42 eV all of them do, a spread of 0.26 eV. By axis, it is first reached at 6.16 eV across c and 6.42 eV along c.", "Up to 13 eV, the mean ε₂, smoothed by 0.1 eV, has peaks of 5.8 at 6.9 eV, 6.5 at 7.7 eV and 4.8 at 11.6 eV.", "The onsets share the error of HSE06's gap. In our tests on crystals other than halides to which it gave 4 to 6 eV, HSE06 missed 14 measured band gaps by 0.4 eV on average, nearly always too narrow, and 28 edges of absorption by as much, either way.", "The remaining notes are on the crystal's structure and ground state.", "The crystal lies 41 meV per atom above another structure of this formula, a measured one (COD 1528988) in space group P2_1/c."]}, "run_times": {"this_property": ["Our DFT code, HSE06 single point with band energies (6 atoms, 64 k-points, bands at 1 k-point): 7 s on 16 vCPUs (AMD EPYC).", "Our DFT code, r²SCAN single point with independent-particle optics (6 atoms, 192 k-points, 96-point k-mesh for the optics, 66 bands, k·p interpolation between the k-points): 24 s on 4 vCPUs (AMD EPYC).", "Our DFT code, r²SCAN single point with independent-particle optics (6 atoms, 192 k-points, 1 k-point for the optics, 22 empty bands): 6 s on 4 vCPUs (AMD EPYC).", "Together these used 3.9 vCPU-minutes."]}}